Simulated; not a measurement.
{"formula": "In6Bi", "space_group": "R-3", "property": "surface energy and work function", "of": {"face": "(1 0 -1 0)", "terminations": ["In, with Bi at 0.71 Å beneath it as cut", "In, with In at 0.71 Å and In at 1.37 Å beneath it as cut"]}, "method": {"name": "r²SCAN on a slab", "program": "dft", "known_error": "In our r²SCAN tests, work functions were 0.2 eV too low on average and up to 0.7 (37 faces of 16 crystals), and five elements' mean surface energies within 21% of measurement; compounds' are untested."}, "notes": ["The surface stress is rough: in our test on one face of a metal, it went from 0.8 to 1.9 N/m with the mesh and the thickness.", "The cut breaks 21.6 In–In (3.20 to 3.45 Å) and 4.3 In–Bi (3.30 Å) bonds per nm², for the two new faces together.", "The slab's two sides differ, so its energy and stress are their means, and any pair of numbers is in the order of the terminations.", "The slab is bare and stoichiometric. A learned potential (PET-OMat) chose its cut and starting positions, from which r²SCAN relaxed it, with its middle held. A reconstruction may have been missed, and no other thickness was tried.", "The values leave out spin–orbit coupling."], "caution": "Some of these results are doubtful; see the notes after them.", "values": {"mean_surface_energy_J_per_m2": 0.35, "work_function_eV": [3.92, 3.94], "mean_tensile_surface_stress_averaged_over_directions_N_per_m": 0.0, "outer_atoms_move_out_from_slab_middle_A": [{"In": -0.22}, {"In": -0.43}]}, "structure": {"cell": {"a": 14.603, "c": 3.164}, "sites": [["In", "18f", 0.0564, 0.2489, 1.0423], ["Bi", "3a", 0, 0, 0]], "relaxed_in": "r²SCAN", "starting_structure": "a calculated one from the Alexandria database", "slab": {"atoms": 28, "thickness_A": 16.9, "surface_cell": {"a": 3.16, "b": 14.6, "gamma": 90.0}}}, "ground_state": {"method": "r²SCAN", "program": "dft", "energy_above_hull_meV_per_atom": 52, "magnetic_order": "none"}, "notes_on_the_results": {"notes": ["Relaxing forms new In–In bonds of 3.31 Å in place of severed ones.", "It moves In atoms by up to 1.4 Å, so the values are of a face that has rearranged, and may no longer end as it was cut.", "The atoms of so soft a crystal can stay where the learned potential left them, with forces under the limit, so the outer atoms' moves are unsure.", "The final run, on a finer mesh than the relaxation's, leaves forces of up to 0.12 eV/Å, so the moves are rough.", "Another cut of this face gives 0.36 J/m².", "Another cut of this face, which the learned potential puts about as low or lower, wasn't calculated to the end or failed a check.", "The remaining notes are on the crystal's structure and ground state.", "The crystal's relaxation moved far from the starting structure."]}, "run_times": {"this_property": ["The learned potential PET-OMat, first guess at the structure, which DFT may not use (7 atoms): 12 s on 4 vCPUs (AMD EPYC).", "The learned potential PET-OMat, screening and relaxations of candidate slabs, 3 runs (at most 112 atoms): from 52 s (1 face) to 4.3 min (14 faces) on 16 vCPUs, summing to 6.5 min.", "r²SCAN relaxation in a fixed cell, 6 runs (cell with vacuum): from 41 s (28 atoms, 25 k-points, 8 steps) to 4.1 min (28 atoms, 36 k-points, 10 steps) on 16 vCPUs, summing to 12 min.", "r²SCAN single point, 10 runs: from 23 s (7 atoms, 1,078 k-points) to 2.3 min (28 atoms, 72 k-points, cell with vacuum) on 16 vCPUs, summing to 10 min.", "Together these used 7.7 vCPU-hours.", "These runs were for 6 cuts of its faces together."]}}